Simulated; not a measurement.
{"material": "amorphous Zr₈₅Ti₉Al₆ oxide", "family": "amorphous high-κ oxides", "design": {"base": "Zr", "second": "Ti", "second_percent": 9, "third": "Al", "third_percent": 6, "fourth": null, "fourth_percent": 0, "nitrogen": 0}, "nominal_atomic_percent": {"Al": 2.02, "O": 66.33, "Ti": 3.03, "Zr": 28.62}, "method": "One cell of this glass, which learned potentials quenched from the melt and DFT then relaxed. One cell's values scatter about the glass's. Springs kept the hot anions from pairing. So fast a quench leaves more disorder than a real glass has, and the composition may really crystallise or unmix. VASP then calculated the cells in r²SCAN+rVV10 at one k-point, without spin. A cell counts as relaxed if no force is over 0.15 eV/Å. A learned potential proposes how the ions follow a strain or a field, and directions in which it slides are pinned. That can leave one cell's modulus a fifth too high. The moduli are Voigt's averages, an upper bound. Neighbours are counted within 1.32 times the cation's usual distance to its three nearest anions, and their means are over the cations. The mean bond length averages each kind of bond's median. The formation energy is from the elements' crystals and molecules, whose runs had their own cutoff and k-meshes, with no correction. The electrons' responses are plain r²SCAN's. The spectrum is of independent electrons on a finer mesh, with the empty bands raised by HSE06's shift. Tauc's line is fitted where α is 30,000 to 200,000 per cm, and no gap is given where it ends well below the cells' lowest transitions. The index is at 633 nm, from ε∞ in a finite field, with that spectrum's dispersion.", "check_against_measurements": {"summary": "Against measurements on dense films and bulk glasses of oxides and oxynitrides, this method's mean error, and its root-mean-square error in a change, were: density 1% low and 5% (45 cases); Young's modulus 18% low and 21% (29 cases); index 1% high and 3% (34 cases); dielectric constant κ 3% low and 37% (76 cases); Tauc gap 13% low and 23% (31 cases, and 1 with no value). Over amorphous materials of all sorts, they were 1% high and 2% for 50 bond lengths, and 1% high and 13% for 53 coordination numbers. No formation energy or thermal conductivity was compared.", "properties": {"density": {"bar": "met", "least_change_taken_as_resolved": "12%"}, "Young's modulus": {"bar": "missed, with an error in a change of 21% (23% among films), against a bar of 11% and 64% for predicting no change", "least_change_taken_as_resolved": "26%"}, "refractive index": {"bar": "missed, with an error in a change of 4.1% among films, against a bar of 3.5% and 19% for predicting no change", "least_change_taken_as_resolved": "7%"}, "dielectric constant κ": {"bar": "missed, with an error in a change of 37% (45% among films), against a bar of 15% and 90% for predicting no change", "least_change_taken_as_resolved": "57%"}, "Tauc gap": {"bar": "missed, with an error in a change of 23%, against a bar of 9% and 39% for predicting no change", "least_change_taken_as_resolved": "26%"}, "mean bond length": {"bar": "missed, with an error in a change of 2.7% among films, against a bar of 2% and 22% for predicting no change", "least_change_taken_as_resolved": "4%"}, "mean coordination number": {"bar": "missed, with an error in a change of 13% (15% among films), against a bar of 10% and 69% for predicting no change", "least_change_taken_as_resolved": "17%"}}}, "known_limit": "In the comparison with measurements, five of nine films with much La or Zr had a calculated κ of 1.6 to 1.8 times the measured one, though two of LaLuO₃ had a third too little. So a rise in κ that comes from adding either may not be real.", "atoms_in_the_cell": {"Al": 2, "O": 67, "Ti": 3, "Zr": 29}, "density_g_per_cm3": 5.416, "youngs_modulus_gpa": 150.728, "mean_coordination": 6.529, "mean_bond_length_angstrom": 2.122, "formation_energy_ev_per_atom": -3.604, "static_dielectric_constant": 23.587, "refractive_index": 2.217, "tauc_gap_ev": 4.602, "bulk_modulus_gpa": 129.525, "shear_modulus_gpa": 57.704, "electronic_dielectric_constant": 4.738, "hse06_gap_between_levels_at_gamma_ev": 4.639, "failures": [], "structure_from_the_learned_potential": {"cubic_cell_side_angstrom": 10.627, "positions_angstrom": {"Al": [[6.276, 10.291, 3.08], [5.295, 2.086, 8.218]], "O": [[4.787, 8.687, 10.583], [8.544, 7.216, 0.169], [7.328, 2.341, 0.549], [0.539, 5.297, 10.197], [3.812, 6.885, 1.887], [3.111, 9.568, 4.752], [2.484, 2.853, 9.978], [4.327, 0.895, 1.255], [9.306, 7.444, 4.904], [6.012, 6.496, 0.174], [3.425, 2.573, 2.983], [6.925, 9.869, 1.347], [2.038, 1.427, 4.581], [5.92, 9.219, 6.055], [3.766, 2.75, 7.559], [10.463, 4.584, 3.709], [1.75, 7.483, 7.262], [1.231, 7.483, 4.847], [0.093, 5.474, 6.041], [5.141, 0.697, 4.128], [9.508, 1.152, 1.101], [7.834, 3.496, 4.167], [8.411, 4.698, 9.786], [3.147, 10.412, 9.557], [1.372, 6.663, 2.552], [6.497, 6.888, 7.251], [7.449, 1.118, 3.29], [1.999, 4.149, 1.644], [6.705, 7.07, 2.647], [5.275, 0.848, 6.82], [3.716, 6.606, 4.704], [1.346, 8.218, 0.164], [9.334, 9.463, 0.286], [1.456, 1.393, 1.766], [8.435, 8.767, 6.943], [2.105, 4.015, 4.973], [10.326, 2.709, 8.914], [2.107, 0.48, 7.184], [10.16, 3.571, 1.421], [5.446, 4.023, 1.816], [9.978, 9.618, 2.788], [3.15, 6.739, 9.42], [7.832, 4.622, 1.792], [0.193, 9.198, 8.336], [8.7, 0.216, 8.676], [2.167, 9.588, 2.313], [0.102, 2.374, 6.473], [8.607, 4.344, 6.959], [6.995, 5.881, 5.051], [9.997, 1.988, 3.828], [5.439, 3.864, 4.834], [4.054, 5.391, 6.992], [1.698, 4.432, 7.697], [6.948, 8.799, 9.033], [6.026, 0.633, 9.215], [0.69, 0.547, 9.918], [5.077, 2.962, 9.804], [7.609, 9.287, 3.883], [6.426, 2.962, 7.136], [4.093, 8.647, 7.888], [7.915, 0.864, 5.918], [3.773, 4.907, 0.151], [5.628, 5.124, 8.78], [9.777, 6.813, 8.169], [9.471, 6.724, 2.421], [10.408, 10.124, 5.902], [4.849, 9.133, 2.785]], "Ti": [[5.338, 7.738, 1.513], [4.636, 10.498, 10.399], [10.598, 6.415, 3.858]], "Zr": [[6.45, 4.996, 3.309], [10.196, 4.791, 8.168], [9.251, 0.135, 4.405], [3.761, 3.036, 1.07], [9.443, 5.455, 0.704], [6.334, 2.044, 5.099], [5.393, 7.268, 8.953], [2.871, 7.901, 3.498], [0.601, 10.143, 1.131], [9.59, 3.714, 5.371], [2.209, 6.118, 0.691], [0.071, 0.691, 7.952], [8.471, 8.418, 1.978], [6.054, 4.926, 6.663], [6.476, 4.379, 10.56], [8.938, 8.368, 9.158], [2.203, 8.549, 8.996], [2.337, 5.863, 6.02], [2.157, 2.481, 6.337], [7.302, 7.811, 5.501], [0.659, 2.531, 0.03], [10.547, 8.067, 6.478], [3.262, 0.49, 3.163], [8.529, 2.641, 2.25], [3.893, 10.002, 6.465], [1.374, 3.04, 3.233], [3.486, 4.407, 8.821], [7.014, 10.303, 7.442], [7.94, 0.509, 10.61]]}}, "structure_relaxed_by_dft": {"cubic_cell_side_angstrom": 10.627, "positions_angstrom": {"Al": [[6.28, 10.292, 3.086], [5.307, 2.085, 8.22]], "O": [[4.783, 8.69, 10.589], [8.551, 7.217, 0.168], [7.333, 2.349, 0.559], [0.539, 5.279, 10.195], [3.79, 6.892, 1.88], [3.107, 9.563, 4.743], [2.493, 2.854, 9.969], [4.327, 0.894, 1.253], [9.304, 7.448, 4.898], [6.006, 6.504, 0.171], [3.431, 2.574, 2.99], [6.936, 9.894, 1.356], [2.048, 1.427, 4.593], [5.916, 9.215, 6.048], [3.792, 2.765, 7.543], [10.462, 4.579, 3.702], [1.776, 7.506, 7.233], [1.22, 7.495, 4.828], [0.099, 5.496, 6.039], [5.142, 0.682, 4.139], [9.507, 1.148, 1.12], [7.832, 3.499, 4.173], [8.406, 4.696, 9.792], [3.12, 10.399, 9.586], [1.354, 6.644, 2.538], [6.509, 6.893, 7.253], [7.444, 1.123, 3.307], [1.992, 4.133, 1.629], [6.682, 7.067, 2.657], [5.282, 0.849, 6.817], [3.714, 6.601, 4.68], [1.327, 8.216, 0.158], [9.326, 9.47, 0.286], [1.461, 1.394, 1.761], [8.436, 8.76, 6.952], [2.099, 4.017, 4.974], [10.315, 2.71, 8.925], [2.113, 0.502, 7.195], [10.148, 3.576, 1.411], [5.436, 4.017, 1.818], [9.974, 9.606, 2.786], [3.135, 6.733, 9.416], [7.823, 4.633, 1.802], [0.198, 9.199, 8.339], [8.703, 0.202, 8.676], [2.158, 9.587, 2.314], [0.094, 2.393, 6.484], [8.602, 4.374, 6.942], [6.989, 5.884, 5.052], [10.001, 1.988, 3.835], [5.444, 3.854, 4.853], [4.071, 5.412, 6.991], [1.707, 4.43, 7.689], [6.947, 8.799, 9.046], [6.023, 0.628, 9.208], [0.677, 0.555, 9.919], [5.088, 2.953, 9.802], [7.605, 9.288, 3.884], [6.455, 2.946, 7.149], [4.108, 8.667, 7.909], [7.926, 0.849, 5.927], [3.787, 4.907, 0.149], [5.639, 5.122, 8.781], [9.799, 6.814, 8.177], [9.447, 6.713, 2.43], [10.409, 10.118, 5.902], [4.852, 9.148, 2.76]], "Ti": [[5.323, 7.727, 1.517], [4.629, 10.493, 10.398], [10.594, 6.416, 3.856]], "Zr": [[6.427, 5.0, 3.315], [10.206, 4.789, 8.159], [9.259, 0.126, 4.404], [3.764, 3.028, 1.069], [9.442, 5.451, 0.708], [6.342, 2.038, 5.112], [5.397, 7.279, 8.944], [2.841, 7.907, 3.49], [0.591, 10.15, 1.129], [9.589, 3.712, 5.358], [2.209, 6.106, 0.681], [0.063, 0.694, 7.955], [8.467, 8.413, 1.966], [6.086, 4.919, 6.679], [6.474, 4.381, 10.568], [8.944, 8.371, 9.154], [2.193, 8.543, 8.995], [2.356, 5.865, 6.01], [2.158, 2.481, 6.351], [7.308, 7.808, 5.498], [0.669, 2.54, 0.034], [10.546, 8.056, 6.482], [3.265, 0.487, 3.159], [8.531, 2.645, 2.257], [3.912, 9.991, 6.45], [1.384, 3.037, 3.242], [3.497, 4.414, 8.817], [7.018, 10.302, 7.442], [7.941, 0.519, 10.612]]}}, "run_times": ["melt and quench on the learned potential PET-MAD-S 1.6 (with VASP's single points, to correct its pressure), 6 runs (98 to 101 atoms): 3,605 to 4,535 s each on 4 vCPUs (Intel Xeon).", "r²SCAN+rVV10 relaxation in VASP, 6 runs (98 to 101 atoms): 389 to 1,956 s each on 16 vCPUs (AMD EPYC, Intel Xeon).", "r²SCAN response to a field in VASP, 4 runs (98 to 101 atoms): 1,248 to 2,524 s each on 16 vCPUs (AMD EPYC, Intel Xeon).", "r²SCAN+rVV10 force constants in VASP, 4 runs (98 to 101 atoms): 696 to 947 s each on 16 vCPUs (AMD EPYC).", "r²SCAN+rVV10 elastic constants in VASP, 6 runs (98 to 101 atoms): 764 to 2,052 s each on 16 vCPUs (AMD EPYC, Intel Xeon).", "HSE06 levels in VASP, 4 runs (98 to 101 atoms): 213 to 297 s each on 16 vCPUs (AMD EPYC, Intel Xeon).", "r²SCAN optical spectrum in VASP, 4 runs (98 to 101 atoms): 850 to 1,341 s each on 16 vCPUs (AMD EPYC, Intel Xeon)."]}